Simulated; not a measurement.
{"formula": "Mg3TiNi2", "space_group": "Fd-3m", "property": "phonon-limited electrical resistivity", "method": {"name": "Harmonic phonons and their coupling to the electrons by linear response in r²SCAN, without spin–orbit coupling, and then the Boltzmann equation, whose result our own script scales to the converged plasma energy", "program": "dft", "known_error": "In our tests it gave 0.35 to 1.6 times the measured resistivities of 37 compounds, and typically 0.85 times."}, "notes": ["The mesh of phonons stands for a supercell 12 Å wide. The electrons' smearing of 0.4 eV, with which the phonons were calculated, can hide a weak charge-density wave. For the sums over the Fermi surface, the phonons and their coupling were interpolated onto a much denser mesh.", "The wire is a square one along an edge of the cubic cell, whose walls scatter every electron diffusely. Wires in other directions may differ: in our two tests on cubic metals, they gave up to 7% more in NiAl, and about twice as much in ReO₃.", "In our tests on 20 superconductors, λ in r²SCAN was typically 1.5 times the value inferred from experiment."], "structure": {"origin_choice": 2, "cell": {"a": 11.562}, "sites": [["Mg", "48f", 0.4325, 0.125, 0.125], ["Ti", "16c", 0, 0, 0], ["Ni", "32e", 0.2043, 0.2043, 0.2043]], "relaxed_in": "r²SCAN", "starting_structure": "a calculated one from the Materials Project"}, "values": {"resistivity_300K_microohm_cm": 29, "resistivity_rise_300K_percent_per_K": 0.38, "resistivity_77K_microohm_cm": 3.2, "resistivity_of_8nm_wire_along_best_of_three_axes_300K_microohm_cm": 51, "current_weighted_mean_free_path_300K_nm": 8.0, "drude_lifetime_300K_fs": 23, "electronic_thermal_conductivity_by_wiedemann_franz_300K_W_per_m_K": 25, "plasma_energy_eV": 2.7, "root_mean_square_fermi_speed_1e6_m_per_s": 0.32, "states_of_both_spins_at_fermi_level_per_eV_per_atom": 0.44, "electron_phonon_coupling_lambda": 0.19, "transport_electron_phonon_coupling": 0.19, "phonon_energy_below_which_half_of_the_transport_coupling_lies_meV": 24, "phonon_energy_below_which_half_of_the_resistivity_at_77K_lies_meV": 20}, "ground_state": {"method": "r²SCAN", "program": "dft", "energy_above_hull_meV_per_atom": 0, "magnetic_order": "none"}, "notes_on_the_results": {"notes": ["In μΩ cm, the resistivity is 1207 times the transport coupling, λ_tr, over the square of the plasma energy in eV, times 0.92 for how fully 300 K excites the phonons, and times 1.00 for the rest: the current favours the states that scatter least, and the bands change within kT of the Fermi level. The rise with temperature and the value at 77 K are by Ziman's formula, which at 77 K lay 10 to 80% above the full Boltzmann equation in our tests.", "The mean free path isn't scaled to the converged plasma energy, and its convergence with the mesh for the Fermi surface wasn't checked. With an eighth of the points on the mesh for the Fermi surface, the resistivity comes out 6% higher, and the wire's differs by 1%. The density of states on the mesh for the Fermi surface is 5% below the converged one, so λ is probably about as much too low. The figure that is given for the states at the Fermi level is the converged one, and not the mesh's. The phonons' own mesh wasn't refined. At q = (0.5, 0.5, 0.5) in the reciprocal axes of the cell that is given, where a distortion would double the primitive cell, the phonons are merely interpolated, so an instability there could be missed."]}, "run_times": {"this_property": ["r²SCAN single point, 2 runs (24 atoms): 11 s (3×3×3 k-mesh) and 25 s (6×6×6 k-mesh) on 4 vCPUs (AMD EPYC).", "r²SCAN relaxation (24 atoms, 5×5×5 k-mesh, 2 steps): 6 s on 16 vCPUs (AMD EPYC).", "r²SCAN DFPT electron–phonon coupling with its ground state, Boltzmann resistivity and Eliashberg equations (24 atoms, 108 k-points, 4-point q-mesh, 2,048-point fine k- and q-mesh): 3.3 h on 60 vCPUs (Intel Xeon).", "Together these used 198 vCPU-hours."]}}